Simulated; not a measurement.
{"formula": "YHfRhIr", "space_group": "F-43m", "property": "relaxed structure and formation energy", "method": {"name": "r²SCAN", "program": "dft", "known_error": "On alloys and other crystals with few anions or none in our tests, it missed measured formation enthalpies by 0.05 eV per atom and volumes by 1.5% on average. Its competing phases and elements may have used any of our builds. Put on one zero, their energies agreed within 0.13 meV per atom in nine of ten, but about one magnetic run in fifty ended in another state."}, "notes": ["A learned potential took the relaxation's first steps, and DFT finished it. No distortion of lower symmetry was looked for, except any that an order of spins or orbitals brings, so the crystal may be unstable against one.", "The values with spin–orbit coupling rest on a further run, with no atom moved. All the others leave it out.", "The hull is built from a list of measured and predicted phases of these elements, in the same method. Most of those were relaxed by a learned potential and then loosely by DFT, which in a few left the potential's cell as it was.", "In our tests the cohesive energies of 22 transition metals missed by 0.4 eV per atom on average, and a compound carries its elements' errors in proportion.", "The states at the Fermi level are averaged over about 0.1 eV.", "The formation energy is relative to hcp Y (ferromagnetic in r²SCAN, unlike the real metal; the moments lower that metal by about 40 meV per Y atom), hcp Hf, fcc Rh and fcc Ir.", "Our list of phases has no other structure of this formula, so none was compared."], "structure": {"cell": {"a": 6.666}, "sites": [["Y", "4a", 0, 0, 0], ["Hf", "4b", 0.5, 0.5, 0.5], ["Rh", "4c", 0.25, 0.25, 0.25], ["Ir", "4d", 0.75, 0.75, 0.75]], "relaxed_in": "r²SCAN", "before_relaxation": {"source": "a calculated one from the Alexandria database", "space_group": "F-43m", "cell": {"a": 6.704}, "sites": [["Y", "4a", 0, 0, 0], ["Hf", "4b", 0.5, 0.5, 0.5], ["Rh", "4c", 0.25, 0.25, 0.25], ["Ir", "4d", 0.75, 0.75, 0.75]]}}, "values": {"formation_energy_eV_per_atom": -0.877, "energy_above_hull_meV_per_atom": 87, "cohesive_energy_eV_per_atom": 6.64, "band_gap_eV": 0.0, "states_at_fermi_level_per_eV_per_atom": 0.6, "unenhanced_sommerfeld_coefficient_mJ_per_K2_per_mol_of_atoms": 1.41, "density_g_per_cm3": 12.61, "volume_Å3_per_atom": 18.51, "magnetic_order": "none", "formation_energy_with_spin_orbit_eV_per_atom": -0.872, "band_gap_with_spin_orbit_eV": 0.0, "states_at_fermi_level_with_spin_orbit_per_eV_per_atom": 0.61, "dimensions_of_bonding": 3, "is_polar": false, "nearest_neighbours_Å": {"Hf–Rh": 2.89, "Y–Ir": 2.89, "Y–Rh": 2.89}, "neighbours": {"Y": "4 Rh at 2.89 Å, 4 Ir at 2.89 Å and 6 Hf at 3.33 Å", "Hf": "4 Rh at 2.89 Å, 4 Ir at 2.89 Å and 6 Y at 3.33 Å", "Rh": "4 Hf at 2.89 Å, 4 Y at 2.89 Å and 6 Ir at 3.33 Å", "Ir": "4 Y at 2.89 Å, 4 Hf at 2.89 Å and 6 Rh at 3.33 Å"}, "lowest_mixture_of_other_formulas": [{"formula": "HfIr", "space_group": "Cmcm", "share_of_atoms": 0.5, "formation_energy_eV_per_atom": -1.053, "structure_is_by_analogy": true}, {"formula": "YRh", "space_group": "Pm-3m", "share_of_atoms": 0.5, "formation_energy_eV_per_atom": -0.874, "structure_is_from": "the Materials Project"}], "energy_above_that_mixture_meV_per_atom": 87}, "notes_on_the_results": {"notes": ["No lower state came from starting with parallel or opposed spins."]}, "run_times": {"relaxation_and_ground_state": ["The learned potential PET-MAD, first guess at the structure, which DFT may not use (4 atoms): 15 s on 4 vCPUs (AMD EPYC).", "r²SCAN single point, 8 runs: from 6 s (4 atoms, 432 k-points, light settings) to 24 s (8 atoms, 256 k-points, spin-polarised, light settings) on 4 vCPUs (AMD EPYC), summing to 90 s.", "r²SCAN relaxation, 2 runs (4 atoms, 4 steps): 10 s (8×8×8 k-mesh) and 29 s (14×14×14 k-mesh) on 4 vCPUs (AMD EPYC).", "r²SCAN single point with band energies (4 atoms, 9×9×9 k-mesh, bands at 108 k-points): 14 s on 4 vCPUs (AMD EPYC).", "r²SCAN single point with density of states (4 atoms, 12×12×12 k-mesh): 12 s on 4 vCPUs (AMD EPYC).", "r²SCAN+SOC single point with density of states (4 atoms, 12×12×12 k-mesh): 13 s on 16 vCPUs (AMD EPYC).", "Together these used 15 vCPU-minutes."]}}